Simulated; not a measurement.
{"formula": "ZrTiNb4", "space_group": "P2/m", "property": "relaxed structure and formation energy", "method": {"name": "r²SCAN", "program": "dft", "known_error": "On alloys and other crystals with few anions or none in our tests, it missed measured formation enthalpies by 0.05 eV per atom and volumes by 1.5% on average. Its competing phases and elements may have used any of our builds. Put on one zero, their energies agreed within 0.13 meV per atom in nine of ten, but about one magnetic run in fifty ended in another state."}, "notes": ["A learned potential took the relaxation's first steps, and DFT finished it. No distortion of lower symmetry was looked for, except any that an order of spins or orbitals brings, so the crystal may be unstable against one.", "The hull is built from a list of measured and predicted phases of these elements, in the same method. Most of those were relaxed by a learned potential and then loosely by DFT, which in a few left the potential's cell as it was.", "In our tests the cohesive energies of 22 transition metals missed by 0.4 eV per atom on average, and a compound carries its elements' errors in proportion.", "The states at the Fermi level are averaged over about 0.1 eV.", "A label such as Nb1 counts that element's sites, in the structure's order.", "The formation energy is relative to ω-Zr (lower in r²SCAN than its usual form), ω-Ti (lower in r²SCAN than its usual form) and bcc Nb.", "Our list of phases has no other structure of this formula, so none was compared."], "values": {"formation_energy_eV_per_atom": 0.071, "energy_above_hull_meV_per_atom": 71, "cohesive_energy_eV_per_atom": 5.95, "band_gap_eV": 0.0, "states_at_fermi_level_per_eV_per_atom": 1.3, "unenhanced_sommerfeld_coefficient_mJ_per_K2_per_mol_of_atoms": 3.07, "density_g_per_cm3": 7.57, "volume_Å3_per_atom": 18.68, "magnetic_order": "none", "dimensions_of_bonding": 3, "is_polar": false, "nearest_neighbours_Å": {"Nb–Nb": 2.56, "Zr–Nb": 2.81, "Ti–Nb": 2.83}, "neighbours": {"Zr": "10 Nb (2 at 2.81, 6 at 3.00 and 2 at 3.27 Å) and 4 Ti at 3.35 Å", "Ti": "10 Nb at 2.83 to 3.23 Å and 4 Zr at 3.35 Å", "Nb1": "9 Nb (4 at 2.60 to 2.96 and 5 at 3.35 to 3.48 Å), 3 Zr (1 at 2.81, 1 at 3.00 and 1 at 3.27 Å) and 2 Ti at 2.98 Å", "Nb2": "9 Nb (4 at 2.56 to 2.90 and 5 at 3.35 to 3.57 Å), 3 Ti (1 at 2.83, 1 at 3.03 and 1 at 3.23 Å) and 2 Zr at 3.00 Å"}, "lowest_mixture_of_other_formulas": [{"formula": "Nb", "share_of_atoms": 0.667}, {"formula": "Ti", "share_of_atoms": 0.167}, {"formula": "Zr", "share_of_atoms": 0.167}], "energy_above_that_mixture_meV_per_atom": 71}, "structure": {"cell": {"a": 4.65, "b": 4.828, "c": 5.333, "beta": 110.6}, "sites": [["Zr", "1a", 0, 0, 0], ["Ti", "1e", 0.5, 0.5, 0], ["Nb", "2m", 0.3343, 0, 0.6521], ["Nb", "2n", 0.1704, 0.5, 0.3564]], "relaxed_in": "r²SCAN", "before_relaxation": {"source": "a calculated one from the Alexandria database", "space_group": "P2/m", "cell": {"a": 4.741, "b": 4.763, "c": 5.486, "beta": 114.28}, "sites": [["Zr", "1a", 0, 0, 0], ["Ti", "1e", 0.5, 0.5, 0], ["Nb", "2m", 0.3284, 0, 0.6525], ["Nb", "2n", 0.1776, 0.5, 0.3586]]}}, "notes_on_the_results": {"notes": ["No lower state came from starting with parallel or opposed spins."]}, "run_times": {"relaxation_and_ground_state": ["The learned potential PET-MAD, first guess at the structure, which DFT may not use (6 atoms): 12 s on 4 vCPUs (AMD EPYC).", "r²SCAN single point, 16 runs (6 atoms): from 13 s (280 k-points, light settings) to 44 s (280 k-points, spin-polarised, light settings) on 4 vCPUs (Intel Xeon), summing to 6.9 min.", "r²SCAN single point, 4 runs (12 atoms, spin-polarised, light settings): from 9 s to 12 s (both of those: 144 k-points) on 16 vCPUs (AMD EPYC), summing to 42 s.", "r²SCAN relaxation, 2 runs (6 atoms, 336 k-points): 15 s (7 steps) and 16 s (16 steps) on 16 vCPUs (AMD EPYC).", "r²SCAN single point with band energies (6 atoms, 384 k-points, bands at 568 k-points): 7 s on 16 vCPUs (AMD EPYC).", "Together these used 50 vCPU-minutes."]}}